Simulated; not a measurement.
{"formula": "Li2NiW2O8", "space_group": "P-1", "property": "phonon spectrum", "method": {"name": "harmonic phonons by finite displacements in r²SCAN+U", "program": "The DFT code for the forces and phonopy 4.13 for the interpolation, with our own scripts for the force constants and sums", "known_error": "In our tests of r²SCAN on magnetic insulators, mostly with a U, the highest optical frequency at Γ, without any longitudinal shift, was typically 1% from the measured one and at worst 35% (17 crystals), and the entropy, which lacks the spins' part, up to 22% too low (4)."}, "notes": ["The force constants are from frozen waves at 8 distinct wavevectors, on a superlattice that is at least 9 Å across.", "The LO–TO splitting is from Born charges and ε∞ found by perturbation theory with PBEsol+U, on the crystal as relaxed in PBEsol+U, with a U of 6.2 eV on Ni and 6.2 eV on W, so the longitudinal modes and the highest frequency are less sure than the rest.", "The optical frequencies at Γ are without the shift of the longitudinal modes.", "On a superlattice under 10 Å across the displacements may be off by 5% or more, since it has few of the long waves on which they rest.", "The sums over the modes are given whether or not the crystal survives to each temperature, and leave out anharmonicity, thermal expansion and the spins' part.", "An instability between the calculated wavevectors could be missed, as could a weak one to a uniform strain.", "The Debye temperature is that of a Debye spectrum with the same mean frequency, and can lie far from the usual one, which rests on the sound waves.", "The dispersion's lines are in the reciprocal axes of the conventional cell, and run from Γ up to the wave that doubles the primitive cell. A point with * is interpolated, which is least sure for the lowest branches, and can make a real mode imaginary. At ζ = 0 the longitudinal modes have their shift for that direction. On a superlattice under 10 Å across, a low mode with * can be off by half or more, as one was in our test of HfVGe.", "Wavevectors q are in the reciprocal axes of the conventional cell.", "The values leave out spin–orbit coupling.", "The remaining notes are on the crystal's structure and ground state.", "In our tests on oxides of divalent Mn or Ni, the gap in r²SCAN with a U was mostly too narrow, by up to 1.8 eV.", "r²SCAN+U can choose the wrong magnetic order, or give one to a crystal that really has none."], "structure": {"cell": {"a": 4.904, "b": 5.595, "c": 5.825, "alpha": 108.88, "beta": 91.48, "gamma": 115.45}, "sites": [["Li", "2i", 0.4684, 0.9315, 0.2549], ["Ni", "1a", 0, 0, 0], ["W", "2i", 0.2372, 0.4661, 0.6679], ["O", "2i", 0.012, 0.7526, 0.1883], ["O", "2i", 0.0484, 0.7211, 0.6683], ["O", "2i", 0.457, 0.2752, 0.5425], ["O", "2i", 0.466, 0.241, 0.0769]], "relaxed_in": "r²SCAN+U (U = 2.4 eV on Ni and 3 eV on W)", "starting_structure": "a measured one from the Crystallography Open Database"}, "values": {"has_imaginary_modes": false, "highest_frequency_cm-1": 963, "optical_frequencies_at_gamma_cm-1": [113, 142, 173, 178, 194, 216, 224, 246, 269, 271, 281, 282, 297, 318, 321, 343, 357, 370, 381, 388, 395, 416, 425, 447, 457, 471, 477, 551, 554, 620, 728, 758, 791, 802, 903, 917], "highest_longitudinal_frequency_at_gamma_cm-1": 961, "frequencies_at_zone_boundary_cm-1": {"q = (0, 1/2, 0)": [71, 85, 103, 134, 141, 142, 166, 200, 207, 218, 249, 266, 270, 296, 304, 308, 327, 332, 362, 363, 364, 381, 385, 395, 420, 422, 448, 470, 484, 495, 559, 591, 634, 723, 740, 803, 869, 921, 928], "q = (0, 1/2, 1/2)": [77, 84, 115, 118, 143, 163, 185, 197, 199, 223, 247, 278, 294, 295, 311, 319, 332, 343, 348, 350, 367, 376, 394, 394, 411, 418, 426, 452, 479, 481, 554, 605, 624, 732, 740, 810, 852, 905, 949], "q = (0, 0, 1/2)": [80, 80, 89, 113, 126, 145, 187, 194, 227, 238, 250, 260, 264, 278, 286, 325, 330, 333, 347, 355, 368, 382, 383, 401, 411, 423, 451, 453, 485, 503, 560, 583, 626, 762, 789, 805, 806, 924, 927], "q = (1/2, 0, 0)": [85, 91, 124, 131, 146, 175, 180, 187, 206, 214, 239, 246, 277, 280, 313, 319, 326, 333, 349, 353, 366, 368, 377, 388, 422, 444, 446, 456, 468, 489, 553, 602, 623, 727, 755, 829, 884, 908, 913], "q = (1/2, 0, 1/2)": [85, 111, 122, 123, 141, 159, 171, 186, 218, 223, 233, 270, 272, 291, 314, 316, 327, 346, 348, 357, 360, 377, 379, 404, 412, 440, 447, 470, 472, 488, 551, 578, 616, 735, 761, 819, 850, 915, 919], "q = (1/2, 1/2, 0)": [91, 93, 108, 122, 139, 151, 180, 207, 209, 226, 242, 267, 268, 284, 299, 310, 326, 331, 340, 345, 347, 379, 379, 410, 411, 432, 452, 467, 491, 495, 558, 621, 662, 732, 786, 788, 816, 910, 915], "q = (1/2, 1/2, 1/2)": [93, 102, 106, 115, 151, 173, 189, 190, 204, 230, 255, 260, 285, 290, 291, 306, 331, 341, 348, 354, 354, 375, 384, 390, 405, 420, 436, 458, 479, 498, 552, 635, 640, 741, 762, 805, 815, 902, 933]}, "dispersion_cm-1": {"(ζ, 0, 0)": {"ζ = 0": [0, 0, 0, 113, 142, 175, 180, 194, 220, 224, 252, 269, 274, 282, 296, 318, 321, 326, 343, 366, 370, 381, 395, 402, 425, 434, 447, 462, 477, 485, 554, 620, 621, 728, 758, 791, 893, 910, 917], "ζ = 1/4*": [48, 63, 103, 119, 140, 177, 182, 195, 201, 230, 240, 246, 279, 290, 301, 320, 324, 331, 344, 352, 361, 379, 391, 407, 412, 439, 447, 461, 478, 483, 554, 606, 625, 726, 757, 810, 890, 905, 920], "ζ = 1/2": [85, 91, 124, 131, 146, 175, 180, 187, 206, 214, 239, 246, 277, 280, 313, 319, 326, 333, 349, 353, 366, 368, 377, 388, 422, 444, 446, 456, 468, 489, 553, 602, 623, 727, 755, 829, 884, 908, 913]}, "(0, ζ, 0)": {"ζ = 0": [0, 0, 0, 113, 142, 174, 185, 194, 216, 224, 246, 269, 277, 282, 292, 307, 318, 337, 343, 370, 372, 388, 395, 407, 425, 442, 447, 463, 477, 506, 553, 554, 620, 740, 758, 791, 872, 917, 928], "ζ = 1/4*": [47, 51, 94, 111, 140, 161, 176, 195, 204, 230, 244, 266, 274, 289, 307, 312, 315, 330, 349, 360, 374, 385, 399, 405, 415, 430, 444, 473, 479, 501, 554, 571, 628, 735, 747, 797, 871, 920, 928], "ζ = 1/2": [71, 85, 103, 134, 141, 142, 166, 200, 207, 218, 249, 266, 270, 296, 304, 308, 327, 332, 362, 363, 364, 381, 385, 395, 420, 422, 448, 470, 484, 495, 559, 591, 634, 723, 740, 803, 869, 921, 928]}, "(0, 0, ζ)": {"ζ = 0": [0, 0, 0, 113, 142, 173, 190, 194, 218, 224, 246, 269, 271, 282, 286, 302, 318, 322, 343, 358, 370, 388, 395, 414, 424, 425, 447, 461, 477, 500, 554, 591, 620, 758, 791, 798, 810, 917, 933], "ζ = 1/4*": [43, 49, 76, 109, 142, 153, 191, 194, 222, 231, 248, 264, 271, 275, 287, 307, 324, 329, 344, 366, 369, 375, 396, 405, 422, 423, 444, 462, 479, 501, 559, 587, 623, 760, 790, 799, 809, 920, 931], "ζ = 1/2": [80, 80, 89, 113, 126, 145, 187, 194, 227, 238, 250, 260, 264, 278, 286, 325, 330, 333, 347, 355, 368, 382, 383, 401, 411, 423, 451, 453, 485, 503, 560, 583, 626, 762, 789, 805, 806, 924, 927]}}, "density_of_states": {"bin_width_cm-1": 50, "percent_of_modes": [0, 5, 8, 7, 8, 9, 12, 12, 9, 7, 1, 4, 4, 0, 3, 3, 3, 1, 5, 0]}, "mean_frequency_cm-1": 399, "mean_frequency_by_element_cm-1": {"Li": 363, "Ni": 210, "W": 199, "O": 482}, "debye_temperature_of_the_mean_frequency_K": 766, "widest_gap_cm-1": 15, "branch_groups": [{"branches": 30, "range_cm-1": [0, 535], "kinetic_energy_percent": {"O": 52, "Li": 20, "W": 19}}, {"branches": 3, "range_cm-1": [546, 708], "kinetic_energy_percent": {"O": 94}}, {"branches": 6, "range_cm-1": [723, 963], "kinetic_energy_percent": {"O": 94}}], "zero_point_energy_meV_per_atom": 74.2, "vibrational_free_energy_meV_per_atom": {"50 K": 74, "100 K": 73, "200 K": 65, "298 K": 51, "600 K": -28, "1000 K": -186}, "vibrational_entropy_J_per_K_mol_atoms": {"50 K": 0.9, "100 K": 3.7, "200 K": 10.8, "298 K": 17.3, "600 K": 31.8, "1000 K": 43.8}, "isochoric_heat_capacity_J_per_K_mol_atoms": {"50 K": 2.1, "100 K": 6.6, "200 K": 14.1, "298 K": 18.2, "600 K": 22.7, "1000 K": 24.1}, "isochoric_specific_heat_at_298_K_J_per_g_K": 0.416, "mean_on_site_force_constant_N_per_m": {"Li": 57, "Ni": 176, "W": 805, "O": 268}, "rms_displacement_along_one_axis_at_298_K_Å": {"Li": 0.113, "Ni": 0.071, "W": 0.06, "O": 0.079}, "rms_displacement_along_one_axis_at_0_K_Å": {"Li": 0.085, "Ni": 0.04, "W": 0.027, "O": 0.054}, "rms_displacement_by_axis_at_298_K_Å": {"Li": {"a": 0.114, "b": 0.115, "c": 0.11}, "Ni": {"a": 0.069, "b": 0.071, "c": 0.072}, "W": {"a": 0.058, "b": 0.059, "c": 0.06}, "O": {"a": 0.078, "b": 0.079, "c": 0.08}}}, "measured": ["Measured: highest zone-centre phonon 915 cm⁻¹ (powder, infrared absorption)."], "ground_state": {"method": "r²SCAN+U", "program": "dft", "energy_above_hull_meV_per_atom": 0, "magnetic_order": "antiferromagnetic"}, "notes_on_the_results": {"notes": ["The zone's boundary is listed only where a wave doubles the cell. The softest mode there has 79% of its kinetic energy on W and 19% on O, and moves the atoms mostly along a.", "The forces are those of its calculated antiferromagnetic order at 0 K."]}, "run_times": {"this_property": ["r²SCAN+U single point, 190 runs (spin-polarised): from 12 s (26 atoms, 48 k-points) to 64 s (52 atoms, 24 k-points) on 16 vCPUs, summing to 75 min.", "PBEsol+U single point (26 atoms, 36 k-points, spin-polarised): 24 s on 4 vCPUs (Intel Xeon Platinum 8259CL).", "PBEsol+U single point (26 atoms, 160 k-points, spin-polarised): 4 s on one H100 GPU.", "PBEsol+U relaxation (26 atoms, 36 k-points, spin-polarised, 7 steps): 11 s on 16 vCPUs (AMD EPYC).", "PBEsol+U single point with band energies (26 atoms, 160 k-points, bands at 144 k-points, spin-polarised): 4.8 min on 4 vCPUs (AMD EPYC 7R43).", "PBEsol+U single point with band energies (26 atoms, 160 k-points, bands at 61 k-points, spin-polarised): 28 s on 16 vCPUs (AMD EPYC).", "PBEsol+U DFPT permittivity and Born charges with their ground state (26 atoms, 36 k-points, further k-points of its own for the field's response, spin-polarised): 62 s on 16 vCPUs (AMD EPYC).", "phonopy, phonon spectrum and thermal properties from given force constants (13 atoms): 8 s on 4 vCPUs (AMD EPYC).", "phonopy, phonon density of states from given force constants (13 atoms): 5 s on 4 vCPUs (AMD EPYC).", "phonopy, phonon dispersion from given force constants (13 atoms): 2 s on 4 vCPUs (AMD EPYC).", "Together these used 21 vCPU-hours and 4 s of an H100."]}}